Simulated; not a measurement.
{"formula": "Ga2Te5", "space_group": "I4/m", "property": "core-level binding energy in X-ray photoemission", "of": {"line": "Te 3d5/2"}, "method": {"name": "HSE06 without the valence electrons' spin–orbit coupling, with a core electron taken out of one atom in a supercell of 28 atoms, and the valence electrons relaxed (ΔSCF)", "program": "dft", "known_error": "In our tests without moments, this calculation in HSE06 put 15 measured lines of elements past Ti too low by 0.4 to 2.8 eV, so only differences between one element's crystals should be set against measurements."}, "notes": ["The hole leaves the supercell charged. The DFT code adds 0.17 eV for its periodic images, with the electrons' permittivity of 10.1 to 14.6 that it gives in r²SCAN.", "Counted from the valence band's top, an energy tells as much of that top as of the atom's charge, and a spectrum that is counted from the Fermi level would lie higher.", "If the valence band's top is mainly of the p states of Te, spin–orbit coupling would raise it, and the energy with it, by tenths of an eV.", "The sites of Te are numbered as the structure lists them, and a value without a site is the mean over its atoms.", "The energies are the calculation's own, with no measured line to set their scale. In the supercell, the DFT code's search for a lower state of the electrons was off. Satellites, vibrations and surfaces are left out.", "The remaining notes are on the crystal's structure and ground state.", "Without spin–orbit coupling, a narrow gap in r²SCAN+rVV10 of a compound of Sb, Te, Hg or Tl can be too wide as well as too narrow."], "caution": "The crystal's structure or ground state is in some doubt; see the notes after the results.", "values": {"binding_energy_from_the_valence_band_top_eV": 569.11, "binding_energy_from_the_valence_band_top_by_site_eV": {"Te1": 569.57, "Te2": 568.99}, "counted_from": "the valence band's top"}, "structure": {"cell": {"a": 8.004, "c": 6.862}, "sites": [["Ga", "4d", 0, 0.5, 0.25], ["Te", "2a", 0, 0, 0], ["Te", "8h", 0.1855, 0.3303, 0]], "relaxed_in": "r²SCAN+rVV10", "starting_structure": "a calculated one from the Materials Project"}, "ground_state": {"method": "r²SCAN+rVV10", "program": "dft", "energy_above_hull_meV_per_atom": 0, "magnetic_order": "none"}, "notes_on_the_results": {"notes": ["The same calculation in plain r²SCAN gives a mean of 571.95 eV. Part of that difference is the core's own, and alike in all of the element's crystals.", "The remaining notes are on the crystal's structure and ground state.", "Only estimates put some other structures of this formula higher, so one may still be lower. They rest on stored DFT results in the DFT code's r²SCAN, shifted by a fit to the scale of the DFT code's r²SCAN+rVV10. Only the shift depends on structures that a learned potential relaxed."]}, "run_times": {"this_property": ["HSE06 single point (7 atoms, 32 k-points): 13 s on 16 vCPUs (AMD EPYC).", "r²SCAN DFPT permittivity and Born charges with their ground state (7 atoms, 192 k-points, 192-point k-mesh for the density and further k-points of its own for the field's response): 33 s on 16 vCPUs (AMD EPYC).", "pydefect, image-charge correction: 1 s on 4 vCPUs (AMD EPYC).", "HSE06 ΔSCF core-level binding energy from a ground state and a spin-polarised core-hole run (28 atoms, 2×2×2 k-mesh): 13 min on 16 vCPUs (AMD EPYC).", "HSE06 ΔSCF core-level binding energy from a ground state and a spin-polarised core-hole run (28 atoms, 2×2×2 k-mesh): 10 min on 32 vCPUs (AMD EPYC).", "r²SCAN+rVV10 single point (7 atoms, 32 k-points): 8 s on 4 vCPUs (AMD EPYC).", "r²SCAN single point (7 atoms, 32 k-points): 6 s on 4 vCPUs (AMD EPYC).", "r²SCAN ΔSCF core-level binding energy from a ground state and a spin-polarised core-hole run, 2 runs (28 atoms, 2×2×2 k-mesh): 25 to 36 s each on 16 vCPUs (AMD EPYC).", "Together these used 9.4 vCPU-hours."]}}